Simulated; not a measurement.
{"formula": "CdSbAt", "space_group": "P2_1/m", "property": "spin–orbit splittings at the band edges", "method": {"name": "r²SCAN with spin–orbit coupling", "program": "dft", "known_error": "In our tests on 11 semiconductors with no atom heavier than tellurium, r²SCAN's split-off energies were typically 5% under the measured ones (in Carrier and Wei, arXiv:cond-mat/0403409), while its gaps are usually too narrow, and its spin splittings have had only one test against measurement (Sakano et al., arXiv:1205.3005)."}, "notes": ["The bands, and so the gap, were made self-consistent with spin–orbit coupling, with no atom moved.", "The crystal has an inversion, which with time reversal keeps every level twofold, so no band's spins are split.", "Coordinates of k are in the reciprocal axes of the conventional cell.", "The remaining notes are on the crystal's structure and ground state.", "Nearly all the compounds of At from which the hull is built are copies of like elements' compounds, so a missing competing phase is likelier than usual.", "Spin–orbit coupling, left out unless a result names it, is strong in At. In our r²SCAN tests it raised four astatides' formation energies by 0.2 eV per At atom, lowered KAtF₄'s by as much, and narrowed the astatides' gaps by up to 0.9 eV.", "The ground state's two gaps alone don't show whether spin–orbit coupling has inverted the bands.", "With spin–orbit coupling a gap in r²SCAN+rVV10 is usually too narrow, unless the bands are inverted, so it needn't be nearer the real one than the gap without."], "caution": "Some of these results are doubtful; see the notes after them.", "values": {"r²SCAN_gap_without_the_coupling_eV": 0.43, "r²SCAN_gap_with_the_coupling_eV": 0.24, "valence_top_at": "zone-boundary point k = (0, 0, 0.5)", "conduction_bottom_at": "zone-boundary point k = (0, 0, 0.5)", "valence_spin_splitting_meV": 0, "valence_spin_splitting_coefficient_α_eV_Å": 0, "conduction_spin_splitting_meV": 0, "conduction_spin_splitting_coefficient_α_eV_Å": 0}, "structure": {"cell": {"a": 4.885, "b": 4.328, "c": 11.493, "beta": 105.67}, "sites": [["Cd", "2e", 0.1828, 0.25, 0.2084], ["Sb", "2e", 0.592, 0.25, 0.0823], ["At", "2e", 0.8421, 0.25, 0.6247]], "relaxed_in": "r²SCAN+rVV10", "starting_structure": "a guess, made by putting other elements into another crystal's structure, with its cell estimated from like compounds, by learned potentials and a fit to DFT's volumes"}, "ground_state": {"method": "r²SCAN+rVV10", "program": "dft", "energy_above_hull_meV_per_atom": 38, "magnetic_order": "none"}, "notes_on_the_results": {"notes": ["In so narrow a gap the coupling may have inverted the bands, which this calculation doesn't check.", "Without the coupling, neither edge is a threefold level that lies clear of the other bands, so no split-off energy is given.", "The remaining notes are on the crystal's structure and ground state.", "In r²SCAN+rVV10, a gap as narrow as this crystal's is often half the real one, or less."]}, "run_times": {"this_property": ["r²SCAN single point, 2 runs (6 atoms): 13 s (50 k-points) and 31 s (168 k-points) on 4 vCPUs (Intel Xeon).", "r²SCAN single point with band energies (6 atoms, 100 k-points, bands at 182 k-points): 21 s on 16 vCPUs (Intel Xeon).", "r²SCAN single point with band energies (6 atoms, 100 k-points, bands at 5 k-points): 27 s on 4 vCPUs (Intel Xeon).", "r²SCAN+SOC single point with band energies (6 atoms, 64 k-points, with a search for the band edges over many further k-points): 2.4 min on 16 vCPUs (AMD EPYC).", "Together these used 48 vCPU-minutes."]}}